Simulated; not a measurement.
{"formula": "CsMgPO4", "space_group": "P2_1/c", "property": "Raman spectrum", "method": {"name": "harmonic modes at Γ, from force constants, Born charges and Raman tensors by perturbation theory in r²SCAN, with Placzek's formula for a powder's areas at 532 nm and 300 K, off resonance", "program": "The DFT code, with our own scripts for the modes, their symmetries and their areas", "known_error": "In our tests on 40 insulators, half of 110 measured Raman lines were met within 1.4%, and nine in ten within 7%; the line of largest area was the one that is measured strongest in 8 of 10 crystals (whose spectra we took from memory), and no efficiency was set against a measured one."}, "notes": ["Strongest means of largest area. Widths aren't calculated, and a narrow line may stand taller.", "Only a few kinds of bond are examined in naming a mode's motion, so it may also stretch others.", "The remaining notes are on the crystal's structure and ground state.", "The gap in r²SCAN is typically 20 to 30% too narrow, by our tests."], "structure": {"cell": {"a": 5.52, "b": 9.015, "c": 11.031, "beta": 119.34}, "sites": [["Cs", "4e", 0.0448, 0.0027, 0.2922], ["Mg", "4e", 0.3381, 0.6799, 0.5815], ["P", "4e", 0.3272, 0.2011, 0.0852], ["O", "4e", 0.0314, 0.2424, 0.4846], ["O", "4e", 0.3328, 0.0314, 0.0857], ["O", "4e", 0.4132, 0.2423, 0.732], ["O", "4e", 0.4716, 0.7385, 0.9625]], "relaxed_in": "r²SCAN", "starting_structure": "a measured one from the Crystallography Open Database"}, "values": {"lines_allowed_by_symmetry": 42, "strongest_line_cm-1": 1006, "strongest_line_percent_of_area": 28, "strongest_line_efficiency_1e-9_per_cm_per_sr": 18, "total_efficiency_1e-9_per_cm_per_sr": 63, "lines": [{"frequency_cm-1": 32, "symmetry": "Bg", "area_percent_of_strongest": null, "kinetic_energy_and_motion": "O 69%, Cs 23%; turns PO₄ groups"}, {"frequency_cm-1": 32, "symmetry": "Ag", "area_percent_of_strongest": null, "kinetic_energy_and_motion": "Cs 46%, O 38%"}, {"frequency_cm-1": 49, "symmetry": "Ag", "area_percent_of_strongest": null, "kinetic_energy_and_motion": "Cs 88%"}, {"frequency_cm-1": 51, "symmetry": "Bg", "area_percent_of_strongest": 3, "kinetic_energy_and_motion": "Cs 89%"}, {"frequency_cm-1": 52, "symmetry": "Ag", "area_percent_of_strongest": 10, "kinetic_energy_and_motion": "Cs 97%"}, {"frequency_cm-1": 61, "symmetry": "Bg", "area_percent_of_strongest": 15, "kinetic_energy_and_motion": "Cs 94%"}, {"frequency_cm-1": 64, "symmetry": "Bg", "area_percent_of_strongest": 2, "kinetic_energy_and_motion": "Cs 76%, O 21%"}, {"frequency_cm-1": 66, "symmetry": "Ag", "area_percent_of_strongest": 6, "kinetic_energy_and_motion": "Cs 56%, O 31%"}, {"frequency_cm-1": 95, "symmetry": "Ag", "area_percent_of_strongest": 6, "kinetic_energy_and_motion": "O 52%, Mg 24%, P 19%; shifts PO₄ groups"}, {"frequency_cm-1": 101, "symmetry": "Bg", "area_percent_of_strongest": 8, "kinetic_energy_and_motion": "O 67%"}, {"frequency_cm-1": 104, "symmetry": "Ag", "area_percent_of_strongest": 4, "kinetic_energy_and_motion": "O 87%; turns PO₄ groups"}, {"frequency_cm-1": 121, "symmetry": "Ag", "area_percent_of_strongest": 15, "kinetic_energy_and_motion": "O 84%; turns PO₄ groups"}, {"frequency_cm-1": 125, "symmetry": "Bg", "area_percent_of_strongest": 2, "kinetic_energy_and_motion": "O 86%; turns PO₄ groups"}, {"frequency_cm-1": 138, "symmetry": "Ag", "area_percent_of_strongest": 12, "kinetic_energy_and_motion": "O 71%, P 17%"}, {"frequency_cm-1": 171, "symmetry": "Bg", "area_percent_of_strongest": 1, "kinetic_energy_and_motion": "O 72%"}, {"frequency_cm-1": 181, "symmetry": "Bg", "area_percent_of_strongest": 2, "kinetic_energy_and_motion": "O 63%, P 30%; shifts PO₄ groups"}, {"frequency_cm-1": 202, "symmetry": "Ag", "area_percent_of_strongest": 64, "kinetic_energy_and_motion": "O 79%, P 16%"}, {"frequency_cm-1": 265, "symmetry": "Bg", "area_percent_of_strongest": "<1", "kinetic_energy_and_motion": "O 67%, P 31%; shifts PO₄ groups"}, {"frequency_cm-1": 342, "symmetry": "Bg", "area_percent_of_strongest": "<1", "kinetic_energy_and_motion": "Mg 76%, O 24%"}, {"frequency_cm-1": 348, "symmetry": "Ag", "area_percent_of_strongest": 17, "kinetic_energy_and_motion": "Mg 68%, O 32%"}, {"frequency_cm-1": 350, "symmetry": "Bg", "area_percent_of_strongest": 4, "kinetic_energy_and_motion": "O 61%, Mg 39%"}, {"frequency_cm-1": 360, "symmetry": "Ag", "area_percent_of_strongest": 5, "kinetic_energy_and_motion": "O 55%, Mg 44%"}, {"frequency_cm-1": 384, "symmetry": "Bg", "area_percent_of_strongest": 2, "kinetic_energy_and_motion": "Mg 67%, O 31%"}, {"frequency_cm-1": 387, "symmetry": "Ag", "area_percent_of_strongest": 6, "kinetic_energy_and_motion": "O 72%, Mg 28%; bends PO₄ groups"}, {"frequency_cm-1": 417, "symmetry": "Bg", "area_percent_of_strongest": 9, "kinetic_energy_and_motion": "O 84%; bends PO₄ groups"}, {"frequency_cm-1": 427, "symmetry": "Ag", "area_percent_of_strongest": 5, "kinetic_energy_and_motion": "O 64%, Mg 31%"}, {"frequency_cm-1": 470, "symmetry": "Bg", "area_percent_of_strongest": 8, "kinetic_energy_and_motion": "O 81%, Mg 16%; bends PO₄ groups"}, {"frequency_cm-1": 471, "symmetry": "Ag", "area_percent_of_strongest": "<1", "kinetic_energy_and_motion": "O 80%, Mg 18%; bends PO₄ groups"}, {"frequency_cm-1": 584, "symmetry": "Ag", "area_percent_of_strongest": 4, "kinetic_energy_and_motion": "O 54%, P 29%, Mg 17%; bends PO₄ groups"}, {"frequency_cm-1": 584, "symmetry": "Bg", "area_percent_of_strongest": "<1", "kinetic_energy_and_motion": "O 63%, P 30%; bends PO₄ groups"}, {"frequency_cm-1": 588, "symmetry": "Bg", "area_percent_of_strongest": "<1", "kinetic_energy_and_motion": "O 54%, P 27%, Mg 18%; bends PO₄ groups"}, {"frequency_cm-1": 601, "symmetry": "Ag", "area_percent_of_strongest": 3, "kinetic_energy_and_motion": "O 52%, P 33%, Mg 16%; bends PO₄ groups"}, {"frequency_cm-1": 651, "symmetry": "Ag", "area_percent_of_strongest": 6, "kinetic_energy_and_motion": "O 57%, P 26%, Mg 17%; bends PO₄ groups"}, {"frequency_cm-1": 669, "symmetry": "Bg", "area_percent_of_strongest": "<1", "kinetic_energy_and_motion": "O 61%, P 22%, Mg 18%; bends PO₄ groups"}, {"frequency_cm-1": 1006, "symmetry": "Ag", "area_percent_of_strongest": 100, "kinetic_energy_and_motion": "O 93%; stretches P–O"}, {"frequency_cm-1": 1016, "symmetry": "Bg", "area_percent_of_strongest": "<1", "kinetic_energy_and_motion": "O 93%; stretches P–O"}, {"frequency_cm-1": 1034, "symmetry": "Ag", "area_percent_of_strongest": 2, "kinetic_energy_and_motion": "O 59%, P 41%; stretches P–O antisymmetrically"}, {"frequency_cm-1": 1036, "symmetry": "Bg", "area_percent_of_strongest": 6, "kinetic_energy_and_motion": "O 59%, P 41%; stretches P–O antisymmetrically"}, {"frequency_cm-1": 1068, "symmetry": "Ag", "area_percent_of_strongest": 12, "kinetic_energy_and_motion": "O 67%, P 33%; stretches P–O antisymmetrically"}, {"frequency_cm-1": 1099, "symmetry": "Ag", "area_percent_of_strongest": 6, "kinetic_energy_and_motion": "O 65%, P 35%; stretches P–O antisymmetrically"}, {"frequency_cm-1": 1099, "symmetry": "Bg", "area_percent_of_strongest": 3, "kinetic_energy_and_motion": "O 65%, P 35%; stretches P–O antisymmetrically"}, {"frequency_cm-1": 1146, "symmetry": "Bg", "area_percent_of_strongest": 3, "kinetic_energy_and_motion": "O 63%, P 37%; stretches P–O antisymmetrically"}], "optical_modes_by_where_symmetry_allows_them": {"Raman": "21Ag + 21Bg", "infrared": "20Au + 19Bu"}, "mean_electronic_permittivity": 2.4}, "ground_state": {"method": "r²SCAN", "program": "dft", "energy_above_hull_meV_per_atom": 0, "magnetic_order": "none"}, "notes_on_the_results": {"notes": ["Its lines under 50 cm⁻¹ aren't counted among the strongest, in the shares or in the efficiencies. They lie close to the laser's own line, and their areas go nearly as the inverse square of an unsure frequency. As calculated, and in percent of the strongest line above 50 cm⁻¹, those areas are under 1 at 32, 20 at 32 and 23 at 49 cm⁻¹.", "In the vibration at 1006 cm⁻¹, with the largest move of an atom taken as 0.1 Å, the first-order changes of length include +0.03 to +0.12 Å for P–O (1.53 to 1.54 Å long), −0.08 to −0.05 Å for Mg–O (1.91 to 1.94 Å long, and changing most at 1.93) and −0.04 to 0.00 Å for Cs–O (3.06 to 3.65 Å long, and changing most at 3.08).", "For the three strongest lines above 50 cm⁻¹, the sites with at least 15% of the kinetic energy are: O1 (38%) and O4 (36%) in the Ag line at 1006 cm⁻¹; O4 (29%), O2 (22%), O1 (17%) and P (16%) in the Ag line at 202 cm⁻¹; Mg (68%) in the Ag line at 348 cm⁻¹. An element's sites are numbered in the structure's order.", "A separate calculation of its harmonic spectrum, by frozen waves, found no imaginary mode at its own wavevectors."]}, "run_times": {"this_property": ["r²SCAN DFPT Γ-point phonons, permittivity and Born charges with their ground state (28 atoms, 24 k-points, further k-points of its own for the field's response): 74 s on 16 vCPUs (AMD EPYC).", "r²SCAN DFPT Raman tensors and χ⁽²⁾ with their ground state (28 atoms, 12 k-points, 24-point k-mesh for the density and further k-points of its own for the field's response): 1.8 min on 16 vCPUs (Intel Xeon).", "Together these used 48 vCPU-minutes."]}}